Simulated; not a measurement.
{"formula": "C16H9NO6", "space_group": "Pc", "property": "effective masses", "method": {"name": "r²SCAN+rVV10 without spin–orbit coupling or phonons, as the bare bands' conductivity masses, averaged over each edge's carriers at 300 K", "program": "The DFT code and BoltzTraP2 26.3.1"}, "notes": ["A carrier's mass is the harmonic mean over directions.", "The distance to the next band is the least at one k-point, among the states within 0.1 eV of the edge.", "A density-of-states mass gives the effective density of states at 300 K, and can lie under the conductivity mass where a band isn't parabolic.", "Coordinates of k are in the reciprocal axes of the conventional cell."], "caution": "The crystal's structure or ground state is in some doubt; see the notes after the results.", "structure": {"cell": {"a": 5.588, "b": 7.27, "c": 15.411, "beta": 92.25}, "sites": [["C", "2a", 0, 0.0023, 0], ["C", "2a", 0.013, 0.501, 0.1702], ["C", "2a", 0.0551, 0.0055, 0.5897], ["C", "2a", 0.0904, 0.1157, 0.3529], ["C", "2a", 0.1466, 0.1011, 0.4456], ["C", "2a", 0.2559, 0.0985, 0.622], ["C", "2a", 0.3464, 0.198, 0.479], ["C", "2a", 0.4048, 0.1937, 0.5668], ["C", "2a", 0.5735, 0.3193, 0.152], ["C", "2a", 0.6416, 0.3957, 0.2314], ["C", "2a", 0.6623, 0.2358, 1.0005], ["C", "2a", 0.7338, 0.0689, 0.8701], ["C", "2a", 0.7296, 0.3253, 0.0835], ["C", "2a", 0.7988, 0.1028, 0.9601], ["C", "2a", 0.8616, 0.4831, 0.2389], ["C", "2a", 0.9477, 0.4192, 0.0919], ["H", "2a", 0.0653, 0.4251, 0.0377], ["H", "2a", 0.1822, 0.4291, 0.6799], ["H", "2a", 0.296, 0.0977, 0.6915], ["H", "2a", 0.4528, 0.2764, 0.4347], ["H", "2a", 0.4039, 0.2481, 0.1445], ["H", "2a", 0.4393, 0.2451, 0.906], ["H", "2a", 0.5618, 0.2659, 0.5928], ["H", "2a", 0.5278, 0.3846, 0.2862], ["H", "2a", 0.9419, 0.0609, 0.1356], ["O", "2a", 0.1075, 0.3367, 0.8268], ["O", "2a", 0.2066, 0.1949, 0.3002], ["O", "2a", 0.4615, 0.3007, 0.9659], ["O", "2a", 0.5581, 0.1344, 0.8306], ["O", "2a", 0.8553, 0.4828, 0.3881], ["O", "2a", 0.8782, 0.0375, 0.3216], ["N", "2a", 0.9464, 0.4517, 0.8237]], "relaxed_in": "r²SCAN+rVV10", "starting_structure": "a measured one from the Crystallography Open Database"}, "values": {"electron_mass_mₑ": 5.8, "electron_masses_by_direction_mₑ": {"at 4° from [101]": 3.5, "at 22° from a": 5.7, "along b": 16}, "electron_density_of_states_mass_mₑ": 4.5, "effective_density_of_conduction_states_at_300_K_per_cm3": 2.4e+20, "conduction_bottom_at": "zone-boundary point k = (0.5, 0, 0)", "distance_to_the_next_conduction_band_eV": 0.0, "hole_mass_mₑ": 4.1, "hole_masses_by_direction_mₑ": {"along a": 2.0, "normal to the ab plane": 7.1, "along b": 10}, "hole_density_of_states_mass_mₑ": 3.7, "effective_density_of_valence_states_at_300_K_per_cm3": 1.8e+20, "valence_top_at": "zone-boundary point k = (0, 0.5, 0)", "distance_to_the_next_valence_band_eV": 0.0}, "ground_state": {"method": "r²SCAN+rVV10", "program": "dft", "energy_above_hull_meV_per_atom": 335, "magnetic_order": "none"}, "notes_on_the_results": {"notes": ["The remaining notes are on the crystal's structure and ground state.", "Its volume ends 6% smaller than in the measured structure from which it began. The calculation leaves out thermal and zero-point expansion.", "In our tests on crystals of molecules, so narrow a gap in r²SCAN+rVV10 was typically 25 to 40% narrower than HSE06's, which may itself be too narrow."], "on_the_method": {"known_error": "We have no test on crystals of molecules or on bands as narrow as its electrons' and holes', whose masses depend strongly on the functional, and whose real carriers often hop as small polarons."}}, "run_times": {"this_property": ["r²SCAN+rVV10 single point with band energies, 6 runs (64 atoms, 18 k-points): from 24 s (bands at 5 k-points) to 4.6 min (bands at 320 k-points) on 16 vCPUs, summing to 11 min.", "BoltzTraP2, band interpolation and Boltzmann transport (64 atoms, 4 bands, 285 irreducible k-points): 5 s on 4 vCPUs (Intel Xeon).", "Together these used 2.9 vCPU-hours."]}}